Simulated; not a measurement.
{"formula": "Y3Bi5O12", "space_group": "I-43m", "property": "band gap under pressure", "method": {"name": "r²SCAN, from cells of slightly less and more volume with the shape and atoms relaxed, at 0 K", "program": "dft", "known_error": "In our tests of r²SCAN on nine mostly stiff crystals without moments, the gap's dE/d ln V was on average 1.0 eV from the measured one and its dE/dP 7 meV per GPa, though a soft crystal's error per GPa can be many times that."}, "notes": ["The slopes leave out spin–orbit coupling, which can change them.", "The remaining notes are on the crystal's structure and ground state.", "With spin–orbit coupling a gap in r²SCAN is usually too narrow, so it needn't be nearer the real one than the gap without."], "caution": "The crystal's structure or ground state is in some doubt; see the notes after the results.", "structure": {"cell": {"a": 10.988}, "sites": [["Y", "12d", 0.25, 0.5, 0], ["Bi", "8c", 0.2387, 0.2387, 0.2387], ["Bi", "12e", 0.282, 0, 0], ["O", "24g", 0.1052, 0.1052, 0.3976], ["O", "24g", 0.1379, 0.1379, 0.6541]], "relaxed_in": "r²SCAN", "starting_structure": "a guess, made by putting other elements into another crystal's structure, and relaxing or resizing it with learned potentials"}, "values": {"gap_slope_with_pressure_meV_per_GPa": -21.0, "gap_slope_with_log_volume_eV": 1.46, "least_direct_gap_slope_with_log_volume_eV": 1.56, "hydrostatic_bulk_modulus_GPa": 69.8}, "ground_state": {"method": "r²SCAN", "program": "dft", "energy_above_hull_meV_per_atom": 0, "band_gap_eV": 3.25, "band_gap_with_spin_orbit_eV": 3.12, "magnetic_order": "none"}, "notes_on_the_results": {"notes": ["With 2% less and more volume (steps of 0.02 in ln V), and the shape and atoms relaxed, the pressure changes by +1.47 and −1.33 GPa, which is a bulk modulus of 69.8 GPa.", "The r²SCAN gap changes by −33 meV when squeezed and by +25 meV when stretched, so dE/d ln V is 1.46 eV and dE/dP is −21.0 meV per GPa.", "The least direct gap changes by −34 meV when squeezed and by +28 meV when stretched, so its dE/d ln V is 1.56 eV and its dE/dP is −22.3 meV per GPa.", "The remaining notes are on the crystal's structure and ground state.", "The ground state's band edges weren't searched for again with spin–orbit coupling, so its gap with that may be too wide.", "Without spin–orbit coupling, a wide gap in r²SCAN of an oxide of Bi is typically within about 10% of the measured edge of absorption."]}, "run_times": {"this_property": ["r²SCAN relaxation in a fixed cell, 3 runs (40 atoms, 4×4×4 k-mesh): from 35 s (4 steps) to 72 s (6 steps) on 16 vCPUs (AMD EPYC), summing to 2.8 min.", "r²SCAN single point with band energies, 3 runs (40 atoms, 3×3×3 k-mesh, bands at 19 k-points): 25 to 31 s each on 16 vCPUs (AMD EPYC), summing to 87 s.", "Together these used 67 vCPU-minutes."]}}